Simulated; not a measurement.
{"formula": "Ca3MgNp2N6", "space_group": "C2/m", "property": "refractive index and optical absorption", "method": {"name": "r²SCAN by independent particles, moved to HSE06's gap, without excitons, local fields, phonons or spin–orbit coupling", "program": "dft", "known_error": "We have no test on magnets, and in our tests on 54 other crystals with direct gaps over 1.2 eV, it missed the refractive index measured below the gap by 3% on average."}, "notes": ["Spin–orbit coupling, which is left out, splits a partly filled f shell, and may change the gap and this spectrum markedly.", "The onsets share the error of HSE06's gap. We have no test on such magnets, and in our tests on four magnetic dioxides of actinides HSE06 missed the measured gap by 0.3 eV on average.", "Coordinates of k are in the reciprocal axes of the conventional cell.", "The remaining notes are on the crystal's structure and ground state.", "A partly filled 5f shell has several states in r²SCAN, and a calculation can end in one that is up to 0.1 eV per atom above the lowest, with another gap and another ranking of the magnetic orders.", "The ground state's moments on neptunium are the spins alone, without the orbital moments that spin–orbit coupling brings. The real moments on neptunium, and their order, may be quite different, or they may vanish.", "r²SCAN puts the filled 5f levels of neptunium too high and the empty ones too low, so the real gap may be much wider than r²SCAN's.", "The ground state's two gaps alone don't show whether spin–orbit coupling has inverted the bands.", "With spin–orbit coupling a gap in r²SCAN is usually too narrow, unless the bands are inverted, so it needn't be nearer the real one than the gap without.", "r²SCAN can choose the wrong magnetic order, or give one to a crystal that really has none."], "caution": "Some of these results are doubtful; see the notes after them.", "structure": {"cell": {"a": 14.283, "b": 3.537, "c": 7.02, "beta": 105.72}, "sites": [["Ca", "2a", 0, 0, 0], ["Ca", "4i", 0.3371, 0, 0.6578], ["Mg", "2c", 0, 0, 0.5], ["Np", "4i", 0.3372, 0, 0.182], ["N", "4i", 0.159, 0, 0.5955], ["N", "4i", 0.1832, 0, 0.082], ["N", "4i", 0.4839, 0, 0.2418]], "relaxed_in": "r²SCAN", "starting_structure": "a calculated one from the Alexandria database"}, "values": {"refractive_index_at_long_wavelengths": 2.59, "electronic_permittivity": 6.71, "refractive_index_at_589_nm": 2.76, "refractive_index_at_589_nm_by_polarisation": {"at 12° from c": 2.61, "along b": 2.79, "at 28° from a": 2.95}, "birefringence_at_long_wavelengths": 0.323, "birefringence_at_589_nm": 0.34, "abbe_number": null, "onset_of_direct_absorption_at_1_per_μm_eV": 1.74, "onset_above_band_gap_eV": 0.04, "onset_of_direct_absorption_at_10_per_μm_eV": 2.47, "direct_absorption_at_589_nm_per_μm": 6.9, "efficiency_of_an_ideal_solar_cell_0.5_μm_thick_by_direct_absorption_percent": 27.8}, "ground_state": {"method": "r²SCAN", "program": "dft", "energy_above_hull_meV_per_atom": 29, "magnetic_order": "ferromagnetic"}, "notes_on_the_results": {"notes": ["Every transition is moved up by 1.26 eV, which makes the least direct gap 1.70 eV, as in HSE06. That is also its band gap.", "The transition across r²SCAN's least direct gap, at the zone-boundary point k = (1, 0, 0), is forbidden or nearly so: its Kane energy 2|p|²/m is under 0.01 eV. No transition at that point up to 3.0 eV higher has a mean Kane energy of 1 eV.", "Some polarisation reaches 1 per μm at 1.72 eV, and at 2.26 eV all of them do, a spread of 0.54 eV. The first polarisation lies along b and the last nearly perpendicular to the bc plane, 90° apart.", "Up to 9 eV, the mean ε₂, smoothed by 0.1 eV, has peaks of 2.8 at 2.8 eV and 7.2 at 6.0 eV.", "Light of 589 nm lies above the direct gap, so the index there is the real part of a complex one, which we haven't tested and which can change fast with the wavelength. The mean index doesn't rise from 656 nm to 486, where it is 2.93 and 2.82, so it has no Abbe number.", "Sunlight (AM1.5G) offers 22.5 mA/cm² above the band gap of 1.70 eV, of which a film 500 nm thick on a mirror, with no reflection at its front, absorbs 21.6. With only the radiative loss of a perfect absorber with that gap, a film's efficiency would be 27.8%. That is as uncertain as the absorption near the edge.", "The shift exceeds the gap that it corrects, so the strength of the absorption near the edge is uncertain. Where that absorption is strong, the index is uncertain too, even at long wavelengths. In a magnet one shift for all transitions is crude, and those within an ion's own shell, which colour many such crystals, are missing. With Np, spin–orbit coupling could lower the edge by anything from almost nothing to about 1.2 eV, and no value from this spectrum is corrected for that. If p, d or f levels of Np form a band edge, spin–orbit coupling mixes them, which can brighten a weak or forbidden transition, though not one that parity forbids, and can shrink the spread between polarisations. r²SCAN misplaces the f levels of Np, so the transitions from or to them are unreliable."]}, "run_times": {"this_property": ["HSE06 single point with band energies (12 atoms, 36 k-points, bands at 4 k-points, spin-polarised): 2.9 min on 16 vCPUs (Intel Xeon).", "PBEsol+U single point, 2 runs (12 atoms, 15 k-points, spin-polarised): 17 to 28 s each on 4 vCPUs (Intel Xeon).", "PBEsol+U search for the lowest filling of the orbitals (12 atoms, 15 k-points, spin-polarised, light settings): 1.9 min on 4 vCPUs (Intel Xeon).", "HSE06 single point with band energies, with its SCF unconverged, 2 runs (12 atoms, 36 k-points, bands at 4 k-points, spin-polarised): 47 to 66 s each on 16 vCPUs.", "r²SCAN single point with independent-particle optics, 2 runs (12 atoms, 288 k-points, spin-polarised): 45 s (1 k-point for the optics, 54 empty bands) and 3.1 min (76 empty bands, k·p interpolation between the k-points) on 16 vCPUs.", "Together these used 2.5 vCPU-hours."]}}